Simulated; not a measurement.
{"formula": "Ba2Au3Zn4Al", "space_group": "P-4m2", "property": "optical response and colour of a metal", "method": {"name": "r²SCAN", "program": "dft", "known_error": "In our tests on 21 metals, its reflectance near 633 nm missed the measured one by 4 percentage points in the median, but by 19 to 28 in copper, TiN and AuAl₂, and in an earlier test by 38 in VN."}, "notes": ["The spectrum is that of independent particles, without local fields or spin–orbit coupling. The free electrons' damping isn't calculated, but taken as 0.1 eV. The transitions between bands are smeared by 0.1 eV, and their lifetimes, which would smooth peaks and dips, are left out.", "A reflectance is a flat surface's at normal incidence, and the colour is that of its mirror reflection in daylight. They and ε are means over polarisations. The film is free-standing and has that mean ε, and the sunlight is AM1.5G. The sphere is far smaller than the wavelength, and a value for a range is a mean over photon energy.", "r²SCAN puts the filled d bands of Au too high, so any transitions from them begin too low, in a true metal by some tenths of an eV.", "The lowest plasmon is taken as the first energy at which ε₁ rises through zero with an ε₂ under 2, or under 5 if that zero is sharp. The strongest peak of energy loss can lie far higher. Over 8 eV ε₁ often grazes zero, so the plasmon can be many eV wide, and another zero could have counted. Its energy hasn't been tested against measurement."], "values": {"unscreened_plasma_energy_of_free_electrons_eV": 4.04, "least_unscreened_plasma_energy_over_polarisations_eV": 2.8, "polarisation_of_plasmon_and_onset": "across c", "lowest_plasmon_eV": 9.5, "interband_onset_eV": null, "reflectance_percent": {"450 nm": 62, "550 nm": 64, "633 nm": 68, "650 nm": 67}, "permittivity_at_633_nm": {"ε1": -12, "ε2": 18}, "interband_ε2": {"0.5 eV": 80, "0.75 eV": 44, "1 eV": 35, "1.25 eV": 31, "1.5 eV": 26, "2 eV": 17, "3 eV": 6.8, "5 eV": 6.2}, "plasmonic_quality_−ε1/ε2_at_633_nm": 0.67, "colour_CIELAB": {"L*": 84, "a*": 1, "b*": 3, "C*": 3}, "sunlight_absorbed_by_an_opaque_piece_percent": 33, "daylight_through_a_10_nm_film_percent": 28, "width_of_hyperbolic_range_eV": 0.0, "absorption_of_a_small_sphere_in_water_um2_per_um3": {"400 to 700 nm": 22, "700 to 1350 nm": 4.7}, "mean_interband_ε2_from_800_to_2500_nm": 39}, "structure": {"cell": {"a": 4.528, "c": 10.991}, "sites": [["Ba", "2g", 0, 0.5, 0.2511], ["Au", "1a", 0, 0, 0], ["Au", "2g", 0, 0.5, 0.6264], ["Zn", "1c", 0.5, 0.5, 0.5], ["Zn", "1d", 0, 0, 0.5], ["Zn", "2g", 0, 0.5, 0.8748], ["Al", "1b", 0.5, 0.5, 0]], "relaxed_in": "r²SCAN", "starting_structure": "a calculated one from the Alexandria database"}, "ground_state": {"method": "r²SCAN", "program": "dft", "energy_above_hull_meV_per_atom": 60, "magnetic_order": "none"}, "notes_on_the_results": {"notes": ["The free electrons' plasma energy is 4.04 eV (4.5 across c and 2.8 along c). The plasmon is given for light polarised across c, where the crystal conducts best. With the transitions between bands, the lowest plasmon lies at 9.50 eV, where that polarisation's ε₁ rises through zero and ε₂, with the free electrons' part, is 1.6. By axis, the lowest plasmons are: none under 8 eV across c and 3.41 eV (a zero at 0.76 eV is too damped) along c.", "Up to 8 eV, the mean ε₂ of the transitions between bands has a local peak of 6.2 at 4.9 eV. For light polarised across c, the ε₂ of the transitions between bands is already over 1 at 0.3 eV, the lowest energy that is looked at, so no onset is given. A clear window, in which it stays under 1 just above the plasmon, is looked for only where the plasmon lies under 5 eV.", "Between 0.5 and 5 eV, a small sphere of it in water absorbs with its most prominent peak at 3.68 eV, where its cross-section for each volume is 88 μm² per μm³ and ε is −2.8 + 3.4i for the polarisation that absorbs most. The sphere's plasmon needs ε₁ near −3.5 and a small ε₂.", "From 7.42 eV to 8 eV, the highest that is looked at, ε₁ is negative for one polarisation and positive for another, and that is the widest of several such stretches. But to count as hyperbolic it has to be larger in size than ε₂ in both, and no such range is 0.05 eV wide. Within that stretch it comes nearest at 7.88 eV, where ε is −0.28 + 2.1i across c and 0.14 + 2.2i along c."]}, "run_times": {"this_property": ["r²SCAN single point with independent-particle optics (10 atoms, 256 k-points, 128-point k-mesh for the optics, 141 bands, k·p interpolation between the k-points): 1.9 min on 4 vCPUs (AMD EPYC)."]}}